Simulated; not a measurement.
{"formula": "La6P2NS3", "space_group": "C2/m", "property": "optical response and colour of a metal", "method": {"name": "r²SCAN+rVV10", "program": "dft", "known_error": "In our tests on 21 metals, its reflectance near 633 nm missed the measured one by 4 percentage points in the median, but by 19 to 28 in copper, TiN and AuAl₂, and in an earlier test by 38 in VN."}, "notes": ["The spectrum is that of independent particles, without local fields or spin–orbit coupling. The free electrons' damping isn't calculated, but taken as 0.1 eV. The transitions between bands are smeared by 0.1 eV, and their lifetimes, which would smooth peaks and dips, are left out.", "A reflectance is a flat surface's at normal incidence, and the colour is that of its mirror reflection in daylight. They and ε are means over polarisations. The film is free-standing and has that mean ε, and the sunlight is AM1.5G. The sphere is far smaller than the wavelength, and a value for a range is a mean over photon energy. The dip is the lowest clear local minimum from 390 to 750 nm, and its place is only rough.", "r²SCAN+rVV10 misplaces the f levels of La, so the transitions from or to them are unreliable.", "The lowest plasmon is taken as the first energy at which ε₁ rises through zero with an ε₂ under 2, or under 5 if that zero is sharp. The strongest peak of energy loss can lie far higher."], "structure": {"cell": {"a": 18.045, "b": 4.104, "c": 8.327, "beta": 103.96}, "sites": [["La", "4i", 0.1531, 0, 0.0779], ["La", "4i", 0.1668, 0, 0.5818], ["La", "4i", 0.4995, 0, 0.2196], ["P", "4i", 0.3354, 0, 0.669], ["N", "2a", 0, 0, 0], ["S", "2c", 0, 0, 0.5], ["S", "4i", 0.3305, 0, 0.1643]], "relaxed_in": "r²SCAN+rVV10", "starting_structure": "a calculated one from the Alexandria database"}, "values": {"unscreened_plasma_energy_of_free_electrons_eV": 3.13, "least_unscreened_plasma_energy_over_polarisations_eV": 3.02, "polarisation_of_plasmon_and_onset": "none, as they are those of the mean ε", "lowest_plasmon_eV": 1.66, "interband_onset_eV": null, "width_of_clear_window_above_plasmon_eV": 0.48, "reflectance_percent": {"450 nm": 25, "550 nm": 19, "633 nm": 8, "650 nm": 7}, "permittivity_at_633_nm": {"ε1": 3.1, "ε2": 0.73}, "dip_in_reflectance": {"wavelength_nm": 690, "reflectance_percent": 4}, "interband_ε2": {"0.5 eV": 36, "0.75 eV": 11, "1 eV": 4.2, "1.25 eV": 2.2, "1.5 eV": 1.3, "2 eV": 0.62, "3 eV": 5.0, "5 eV": 7.0}, "colour_CIELAB": {"L*": 49, "a*": -10, "b*": -14, "C*": 17}, "sunlight_absorbed_by_an_opaque_piece_percent": 58, "daylight_through_a_10_nm_film_percent": 79, "width_of_hyperbolic_range_eV": 0.0, "absorption_of_a_small_sphere_in_water_um2_per_um3": {"400 to 700 nm": 7.9, "700 to 1350 nm": 27}, "mean_interband_ε2_from_800_to_2500_nm": 8.0}, "ground_state": {"method": "r²SCAN+rVV10", "program": "dft", "energy_above_hull_meV_per_atom": 48, "magnetic_order": "none"}, "notes_on_the_results": {"notes": ["The free electrons' plasma energy is 3.13 eV (3.2 at 19° from a, 3.2 along b and 3.0 at 33° from c). With the transitions between bands, the lowest plasmon lies at 1.66 eV, where the mean ε₁ rises through zero and ε₂, with the free electrons' part, is 1.1.", "Up to 8 eV, the mean ε₂ of the transitions between bands has local peaks of 5.0 at 3.0 eV, 8.6 at 4.6 eV and 8.5 at 6.2 eV. It is already over 1 at 0.3 eV, the lowest energy that is looked at, so no onset is given. But it falls under 1 higher up. Counting only energies below 5 eV, it stays there longest from 1.63 eV, and that stretch ends at 2.14 eV. It stays under 1 from the plasmon up to 2.14 eV, which is a clear window of 0.48 eV.", "Between 0.5 and 5 eV, a small sphere of it in water absorbs with its most prominent peak at 1.42 eV, where its cross-section for each volume is 80 μm² per μm³ and ε is −3.1 + 1.6i for the polarisation that absorbs most. The sphere's plasmon needs ε₁ near −3.5 and a small ε₂.", "From 7.27 eV to 7.43 eV, ε₁ is negative for one polarisation and positive for another. But to count as hyperbolic it has to be larger in size than ε₂ in both, and no such range is 0.05 eV wide. Within that stretch it comes nearest at 7.33 eV, where ε is −0.32 + 7.6i along b and 0.37 + 7.8i at 27° from a."]}, "run_times": {"this_property": ["r²SCAN+rVV10 single point with independent-particle optics (12 atoms, 240 k-points, 120-point k-mesh for the optics, 205 bands, k·p interpolation between the k-points): 73 s on 16 vCPUs (Intel Xeon)."]}}